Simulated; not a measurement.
{"material": "amorphous Si₆₁Ca₃₉ oxynitride with 45% N", "family": "silicate glasses and oxynitrides", "design": {"base": "Si", "second": "Ca", "second_percent": 39, "third": null, "third_percent": 0, "fourth": null, "fourth_percent": 0, "nitrogen": 45}, "nominal_atomic_percent": {"Ca": 16.85, "N": 25.56, "O": 31.23, "Si": 26.36}, "method": "One cell of this glass, which learned potentials quenched from the melt and DFT then relaxed. One cell's values scatter about the glass's. Springs kept the hot anions from pairing. So fast a quench leaves more disorder than a real glass has, and the composition may really crystallise or unmix. VASP then calculated the cells in r²SCAN+rVV10 at one k-point, without spin. A learned potential proposes how the ions follow a strain or a field, and directions in which it slides are pinned. That can leave one cell's modulus a fifth too high. The moduli are Voigt's averages, an upper bound. Neighbours are counted within 1.32 times the cation's usual distance to its three nearest anions, and their means are over the cations. The mean bond length averages each kind of bond's median. The formation energy is from the elements' crystals and molecules, with no correction. The electrons' responses are plain r²SCAN's. The spectrum is of independent electrons on a finer mesh, with the empty bands raised by HSE06's shift. Tauc's line is fitted where α is 30,000 to 200,000 per cm, and no gap is given where it ends well below the cells' lowest transitions. The index is at 633 nm, from ε∞ in a finite field, with that spectrum's dispersion.", "check_against_measurements": {"summary": "Against measurements on dense films and bulk glasses of oxides and oxynitrides, this method's mean error, and its root-mean-square error in a change, were: density 1% low and 5% (45 cases); Young's modulus 18% low and 21% (29 cases); index 1% high and 3% (34 cases); dielectric constant κ 3% low and 37% (76 cases); Tauc gap 13% low and 23% (31 cases, and 1 with no value). Over amorphous materials of all sorts, they were 1% high and 2% for 50 bond lengths, and 1% high and 13% for 53 coordination numbers. No formation energy or thermal conductivity was compared.", "properties": {"density": {"bar": "met", "least_change_taken_as_resolved": "12%"}, "Young's modulus": {"bar": "missed, with an error in a change of 21% (23% among films), against a bar of 11% and 64% for predicting no change", "least_change_taken_as_resolved": "26%"}, "refractive index": {"bar": "missed, with an error in a change of 4.1% among films, against a bar of 3.5% and 19% for predicting no change", "least_change_taken_as_resolved": "7%"}, "dielectric constant κ": {"bar": "missed, with an error in a change of 37% (45% among films), against a bar of 15% and 90% for predicting no change", "least_change_taken_as_resolved": "45%"}, "Tauc gap": {"bar": "missed, with an error in a change of 23%, against a bar of 9% and 39% for predicting no change", "least_change_taken_as_resolved": "26%"}, "mean bond length": {"bar": "missed, with an error in a change of 2.7% among films, against a bar of 2% and 22% for predicting no change", "least_change_taken_as_resolved": "4%"}, "mean coordination number": {"bar": "missed, with an error in a change of 13% (15% among films), against a bar of 10% and 69% for predicting no change", "least_change_taken_as_resolved": "17%"}}}, "atoms_in_the_cell": {"Ca": 17, "N": 26, "O": 32, "Si": 27}, "density_g_per_cm3": 2.919, "youngs_modulus_gpa": 118.718, "mean_coordination": 4.864, "mean_bond_length_angstrom": 2.078, "formation_energy_ev_per_atom": -2.309, "bulk_modulus_gpa": 100.851, "shear_modulus_gpa": 45.528, "failures": [], "structure_from_the_learned_potential": {"cubic_cell_side_angstrom": 10.968, "positions_angstrom": {"Ca": [[9.315, 2.942, 9.092], [3.016, 4.161, 5.28], [5.074, 3.487, 10.266], [6.271, 10.207, 4.772], [1.731, 7.101, 3.596], [10.816, 4.223, 3.003], [3.584, 8.299, 6.32], [1.988, 2.912, 8.207], [8.781, 1.391, 4.807], [5.426, 5.933, 8.029], [10.842, 6.041, 0.009], [10.937, 1.035, 1.902], [0.378, 0.085, 9.729], [3.317, 7.067, 10.83], [3.651, 1.692, 2.484], [8.66, 8.854, 2.123], [6.915, 0.653, 9.705]], "N": [[8.017, 10.478, 6.637], [1.594, 9.694, 2.797], [2.138, 1.649, 5.664], [6.945, 4.377, 1.904], [7.084, 5.66, 6.573], [3.765, 8.194, 3.754], [8.62, 1.957, 2.015], [10.609, 5.753, 5.134], [7.508, 3.281, 4.957], [0.263, 2.44, 10.092], [6.239, 8.8, 2.761], [4.864, 3.814, 3.809], [5.077, 6.352, 1.908], [10.57, 8.396, 4.098], [2.128, 0.784, 0.483], [7.757, 6.906, 0.842], [6.172, 8.303, 6.357], [4.115, 10.319, 9.776], [1.514, 3.003, 1.677], [4.947, 1.603, 8.533], [0.849, 4.555, 7.034], [10.727, 2.924, 4.866], [5.494, 8.398, 0.093], [1.762, 9.732, 5.556], [6.765, 10.908, 0.997], [4.075, 10.208, 1.645]], "O": [[5.273, 2.03, 5.76], [8.515, 8.047, 7.885], [10.422, 9.757, 7.985], [6.46, 9.489, 8.733], [10.551, 9.975, 0.963], [2.298, 6.496, 5.848], [2.039, 5.48, 0.538], [2.196, 0.692, 8.479], [6.802, 3.26, 7.632], [0.526, 7.489, 1.556], [4.123, 3.95, 1.408], [3.925, 10.651, 6.856], [3.737, 10.923, 4.193], [9.241, 6.122, 2.956], [8.254, 7.476, 4.886], [5.524, 5.797, 10.29], [4.245, 7.816, 8.684], [9.227, 4.469, 1.029], [2.061, 9.106, 0.159], [2.924, 3.121, 10.211], [10.397, 1.022, 6.642], [9.185, 3.946, 6.93], [6.188, 1.459, 3.335], [5.85, 6.554, 4.358], [10.499, 7.683, 9.694], [9.04, 0.754, 8.867], [0.147, 7.368, 7.221], [10.966, 0.339, 4.24], [2.204, 4.992, 3.168], [4.258, 3.969, 7.35], [8.118, 10.728, 3.404], [7.443, 2.85, 10.604]], "Si": [[5.276, 2.668, 7.289], [0.847, 9.038, 1.344], [3.762, 0.398, 8.417], [3.297, 9.675, 3.12], [6.019, 2.771, 4.434], [1.681, 2.393, 0.022], [6.11, 6.803, 0.496], [8.184, 5.619, 1.771], [6.868, 6.954, 5.581], [7.33, 9.069, 7.339], [8.017, 3.222, 1.108], [0.634, 9.699, 4.31], [2.462, 4.399, 1.66], [5.717, 9.626, 1.385], [7.435, 0.766, 2.315], [10.113, 8.151, 8.242], [3.099, 10.455, 0.222], [5.222, 7.526, 3.201], [0.493, 1.496, 5.403], [7.6, 4.112, 6.398], [2.803, 0.084, 5.659], [0.831, 6.145, 6.433], [5.098, 8.949, 9.483], [9.699, 7.008, 4.373], [9.395, 10.955, 7.481], [5.297, 4.673, 2.415], [10.529, 4.174, 5.988]]}}, "structure_relaxed_by_dft": {"cubic_cell_side_angstrom": 10.963, "positions_angstrom": {"Ca": [[9.29, 2.951, 9.102], [3.014, 4.16, 5.274], [5.047, 3.499, 10.244], [6.271, 10.212, 4.765], [1.731, 7.102, 3.598], [10.814, 4.22, 2.991], [3.577, 8.301, 6.321], [1.968, 2.89, 8.205], [8.775, 1.387, 4.801], [5.412, 5.941, 8.019], [10.838, 6.034, 0.002], [10.926, 1.034, 1.911], [0.361, 0.084, 9.733], [3.312, 7.072, 10.811], [3.649, 1.698, 2.471], [8.655, 8.836, 2.133], [6.905, 0.664, 9.697]], "N": [[8.014, 10.476, 6.621], [1.592, 9.68, 2.802], [2.14, 1.657, 5.684], [6.95, 4.375, 1.927], [7.083, 5.651, 6.577], [3.771, 8.198, 3.759], [8.632, 1.953, 2.019], [10.613, 5.756, 5.134], [7.507, 3.274, 4.953], [0.258, 2.435, 10.071], [6.241, 8.796, 2.762], [4.849, 3.792, 3.798], [5.072, 6.346, 1.906], [10.559, 8.394, 4.094], [2.125, 0.791, 0.492], [7.755, 6.898, 0.841], [6.17, 8.293, 6.347], [4.121, 10.32, 9.779], [1.506, 3.013, 1.665], [4.933, 1.6, 8.524], [0.863, 4.546, 7.019], [10.722, 2.921, 4.853], [5.489, 8.393, 0.095], [1.766, 9.731, 5.555], [6.764, 10.905, 0.989], [4.076, 10.214, 1.65]], "O": [[5.277, 2.014, 5.754], [8.517, 8.049, 7.87], [10.422, 9.76, 7.969], [6.46, 9.496, 8.721], [10.545, 9.973, 0.97], [2.306, 6.497, 5.842], [2.049, 5.482, 0.524], [2.185, 0.672, 8.482], [6.808, 3.238, 7.63], [0.524, 7.476, 1.555], [4.124, 3.944, 1.399], [3.926, 10.638, 6.859], [3.731, 10.931, 4.196], [9.247, 6.107, 2.959], [8.24, 7.464, 4.865], [5.519, 5.797, 10.279], [4.244, 7.82, 8.675], [9.224, 4.461, 1.028], [2.065, 9.101, 0.171], [2.912, 3.119, 10.199], [10.384, 1.043, 6.644], [9.187, 3.938, 6.933], [6.196, 1.454, 3.327], [5.837, 6.536, 4.356], [10.489, 7.702, 9.704], [9.03, 0.752, 8.869], [0.163, 7.362, 7.235], [0.002, 0.341, 4.241], [2.213, 4.997, 3.16], [4.266, 3.967, 7.337], [8.127, 10.715, 3.397], [7.418, 2.844, 10.615]], "Si": [[5.276, 2.658, 7.28], [0.846, 9.029, 1.35], [3.756, 0.389, 8.416], [3.298, 9.677, 3.122], [6.014, 2.765, 4.428], [1.67, 2.392, 0.021], [6.106, 6.8, 0.496], [8.181, 5.615, 1.775], [6.862, 6.939, 5.573], [7.324, 9.068, 7.327], [8.008, 3.219, 1.123], [0.632, 9.693, 4.316], [2.467, 4.401, 1.649], [5.717, 9.623, 1.386], [7.443, 0.763, 2.306], [10.114, 8.156, 8.239], [3.1, 10.456, 0.225], [5.219, 7.52, 3.199], [0.494, 1.502, 5.41], [7.602, 4.103, 6.397], [2.802, 0.092, 5.663], [0.839, 6.139, 6.435], [5.102, 8.95, 9.482], [9.695, 7.003, 4.373], [9.385, 10.958, 7.474], [5.294, 4.669, 2.417], [10.529, 4.168, 5.983]]}}, "run_times": ["melt and quench on the learned potential PET-MAD-S 1.6, 4 runs (101 to 102 atoms): 6,969 to 6,998 s each on 4 vCPUs (AMD EPYC).", "r²SCAN+rVV10 relaxation in VASP, 6 runs (101 to 102 atoms): 262 to 401 s each on 16 vCPUs (AMD EPYC, Intel Xeon).", "r²SCAN response to a field in VASP, 4 runs (101 to 102 atoms): 748 to 1,937 s each on 16 vCPUs (AMD EPYC, Intel Xeon).", "r²SCAN+rVV10 force constants in VASP, 4 runs (101 to 102 atoms): 444 to 757 s each on 16 vCPUs (AMD EPYC).", "r²SCAN+rVV10 elastic constants in VASP, 6 runs (101 to 102 atoms): 584 to 2,048 s each on 16 vCPUs (AMD EPYC).", "HSE06 levels in VASP, 4 runs (101 to 102 atoms): 127 to 223 s each on 16 vCPUs (AMD EPYC).", "r²SCAN optical spectrum in VASP, 4 runs (101 to 102 atoms): 443 to 686 s each on 16 vCPUs (AMD EPYC).", "melt and quench on the learned potential PET-MAD-S 1.6 (with VASP's single points, to correct its pressure), 2 runs (102 atoms): 3,510 to 3,554 s each on 4 vCPUs (Intel Xeon)."]}